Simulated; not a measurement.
{"formula": "MgV3O4F4", "space_group": "Pm", "property": "electric field gradients and quadrupole couplings", "method": {"name": "r²SCAN+U (U = 1 eV on V)", "program": "dft", "known_error": "In our tests on 74 crystals, none a known magnet or with a U, 83 quadrupole couplings lay typically 10% from the measured ones, but small ones can be far off, and in four salts with nearly degenerate d orbitals Fe's Mössbauer splittings were mostly 1.6 to 3 times too large."}, "notes": ["The gradients are for atoms at rest. Vzz is the tensor's principal value of largest size. A coupling is the size of eQVzz/h, for the isotope's tabulated quadrupole moment Q (Stone, IAEA, INDC(NDS)-0833, 2021). A site's number counts its element's sites in the structure's order.", "The gradients are those of the magnetic state, whose order, uneven filling of the orbitals or slight distortion can give a site a gradient or an asymmetry that the structure's symmetry forbids. Where it makes a site's atoms differ, the largest is given. An NQR line leaves out the hyperfine field of that order, which would split it.", "The remaining notes are on the crystal's structure and ground state.", "In our tests on oxides, the gap in r²SCAN with a U missed measured ones by 0.5 eV on average, and was about as often too wide as too narrow.", "r²SCAN+U can choose the wrong magnetic order, or give one to a crystal that really has none."], "caution": "Some of these results are doubtful; see the notes after them.", "values": {"sites": {"Mg": {"Vzz_1e21_V_per_m2": 0.87, "asymmetry": 0.16, "isotope": "25Mg", "quadrupole_coupling_size_MHz": 4.21, "highest_NQR_line_MHz": 1.26}, "V1": {"Vzz_1e21_V_per_m2": 4.47, "asymmetry": 0.06, "Vzz_axis": "towards a neighbouring O", "isotope": "51V", "quadrupole_coupling_size_MHz": 5.62, "highest_NQR_line_MHz": 1.2}, "V2": {"Vzz_1e21_V_per_m2": -7.91, "asymmetry": 0.75, "Vzz_axis": "along b", "isotope": "51V", "quadrupole_coupling_size_MHz": 9.95, "highest_NQR_line_MHz": 2.0}, "V3": {"Vzz_1e21_V_per_m2": -7.4, "asymmetry": 0.45, "Vzz_axis": "along b", "isotope": "51V", "quadrupole_coupling_size_MHz": 9.3, "highest_NQR_line_MHz": 1.95}, "O1": {"Vzz_1e21_V_per_m2": -1.9, "asymmetry": 0.03, "isotope": "17O", "quadrupole_coupling_size_MHz": 1.18, "highest_NQR_line_MHz": 0.353}, "O2": {"Vzz_1e21_V_per_m2": 1.54, "asymmetry": 0.62, "isotope": "17O", "quadrupole_coupling_size_MHz": 0.956, "highest_NQR_line_MHz": 0.269}, "O3": {"Vzz_1e21_V_per_m2": -0.64, "asymmetry": 0.86, "isotope": "17O", "quadrupole_coupling_size_MHz": 0.398, "highest_NQR_line_MHz": 0.108}, "O4": {"Vzz_1e21_V_per_m2": 1.51, "asymmetry": 0.83, "isotope": "17O", "quadrupole_coupling_size_MHz": 0.937, "highest_NQR_line_MHz": 0.255}, "F1": {"Vzz_1e21_V_per_m2": -5.8, "asymmetry": 0.32}, "F2": {"Vzz_1e21_V_per_m2": -4.38, "asymmetry": 0.18}, "F3": {"Vzz_1e21_V_per_m2": 3.51, "asymmetry": 0.85}, "F4": {"Vzz_1e21_V_per_m2": -4.56, "asymmetry": 0.61}}}, "structure": {"cell": {"a": 4.742, "b": 3.071, "c": 9.596, "beta": 90.17}, "sites": [["Mg", "1a", 0, 0, 0], ["V", "1a", 0.4614, 0, 0.496], ["V", "1b", 0.5051, 0.5, 0.7494], ["V", "1b", 0.9668, 0.5, 0.293], ["O", "1a", 0.1712, 0, 0.3628], ["O", "1a", 0.6814, 0, 0.6602], ["O", "1b", 0.2785, 0.5, 0.5923], ["O", "1b", 0.6573, 0.5, 0.4101], ["F", "1a", 0.3055, 0, 0.862], ["F", "1a", 0.7764, 0, 0.1754], ["F", "1b", 0.173, 0.5, 0.1025], ["F", "1b", 0.7981, 0.5, 0.9111]], "relaxed_in": "r²SCAN+U (U = 1 eV on V)", "starting_structure": "a calculated one from the Materials Project"}, "ground_state": {"method": "r²SCAN+U", "program": "dft", "energy_above_hull_meV_per_atom": 87, "magnetic_order": "ferromagnetic", "kind_of_order_is_decided_in_this_method": false}, "notes_on_the_results": {"notes": ["By Löwdin's projections, V1's d orbitals hold 3.14 electrons, and dxy + dx²−y² − (dxz + dyz)/2 − dz² is +0.53, with z along the axis of Vzz; V2's d orbitals hold 3.26 electrons, and dxy + dx²−y² − (dxz + dyz)/2 − dz² is −0.46, with z along the axis of Vzz; V3's d orbitals hold 3.21 electrons, and dxy + dx²−y² − (dxz + dyz)/2 − dz² is −0.41, with z along the axis of Vzz. These counts move charge from anions to cations, so they compare only between sites with like neighbours, and to about 0.03 electron. A positive imbalance makes Vzz more positive, but uneven p orbitals, which aren't counted, often outweigh it.", "Where the asymmetry is near 1, Vzz's sign and axis say little.", "The remaining notes are on the crystal's structure and ground state.", "The magnetic order is undecided, since the lowest states are too close to rank with confidence.", "The electrons with a U may settle in several states, and this is the lowest that a search found in this cell."]}, "run_times": {"this_property": ["r²SCAN+U single point with electric field gradients (12 atoms, 256 k-points, spin-polarised): 44 s on 16 vCPUs (AMD EPYC).", "r²SCAN+U single point (12 atoms, 256 k-points, spin-polarised): 52 s on 16 vCPUs (AMD EPYC).", "Together these used 26 vCPU-minutes."]}}